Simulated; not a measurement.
{"formula": "MoC", "space_group": "P6_3/mmc", "property": "relaxed structure and ground state", "method": {"name": "vdW-DF-cx", "program": "VASP 6.6.1", "in_general": "The crystal is relaxed with density functional theory in VASP, a plane-wave PAW code, using vdW-DF-cx, a nonlocal van der Waals functional, with spin. DFT starts from a learned potential's guess (PET-MAD or PET-OMat) where that lies near the starting structure, and from the starting structure too where the guess goes far. A few collinear magnetic orders are tried wherever a moment survives, and the relaxation keeps the starting symmetry unless such an order lowers it. All this is at 0 K, for perfectly ordered crystals, without zero-point energy, spin–orbit coupling or a Hubbard U. VASP gives the energies, forces and stresses, and our own optimiser moves the atoms and the cell, with the stress corrected for the finite cutoff."}, "structure": {"cell": {"a": 2.994, "c": 10.656}, "sites": [["Mo", "4f", "1/3", "2/3", 0.62], ["C", "2a", 0, 0, 0], ["C", "2c", "1/3", "2/3", 0.25]], "relaxed_in": "vdW-DF-cx", "starting_structure": "a calculated one from the Materials Project", "before_relaxation": {"space_group": "P6_3/mmc", "cell": {"a": 2.993, "c": 10.93}, "sites": [["Mo", "4f", "1/3", "2/3", 0.6212], ["C", "2a", 0, 0, 0], ["C", "2c", "1/3", "2/3", 0.25]]}}, "values": {"volume_Å3_per_atom": 10.34, "density_g_per_cm3": 8.67, "formation_energy_eV_per_atom": -0.026, "band_gap_eV": 0.0, "magnetic_order": "none"}, "notes_on_the_results": {"notes": ["Relaxed MoC: space group P6_3/mmc, 8 atoms in the primitive cell, 10.34 Å³ per atom, 8.67 g/cm³", "Neighbours: Mo has 6 C (3 at 2.15 and 3 at 2.21 Å) and 10 Mo (1 at 2.77, 6 at 2.99 and 3 at 3.09 Å) [MoC₆ octahedron, angles 85 to 93°]. C1 has 6 Mo at 2.15 Å. C2 has 6 Mo at 2.21 Å.", "DFT ends in this structure both from the starting structure and from a learned potential's guess.", "Formation energy: −0.026 eV per atom, from bcc Mo (space group Im-3m) and graphite (space group P6_3/mmc).", "Magnetism: no moments. No lower state came from starting with parallel spins.", "Band gap (vdW-DF-cx): none, so it is a metal. The density of states at the Fermi level, averaged over about 0.1 eV, is 0.68 per eV per atom."]}, "run_times": {"this_calculation": ["The learned potential PET-MAD, first guess at the structure, which DFT may not use (8 atoms): 12 s on 4 vCPUs (AMD EPYC).", "VASP, vdW-DF-cx single point, 5 runs (8 atoms): from 26 s (363 k-points, light settings) to 65 s (676 k-points) on 16 vCPUs, summing to 3.5 min.", "The learned potential PET-OMat, finite-difference Hessian to precondition DFT's relaxation, 3 runs (8 atoms): 9 to 11 s each on 4 vCPUs (AMD EPYC), summing to 29 s.", "VASP, vdW-DF-cx relaxation, 3 runs (8 atoms): from 2.7 min (98 k-points, 4 steps) to 3.2 min (300 k-points, 7 steps) on 16 vCPUs (AMD EPYC), summing to 8.9 min.", "VASP, vdW-DF-cx single point with band energies (8 atoms, 676 k-points, bands at 124 k-points): 80 s on 16 vCPUs (AMD EPYC).", "Together these used 3.7 vCPU-hours."]}}